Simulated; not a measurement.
{"formula": "Bi3S4Cl", "space_group": "C2/m", "property": "relaxed structure and formation energy", "method": {"name": "r²SCAN+rVV10", "program": "dft"}, "notes": ["A learned potential took the relaxation's first steps, and DFT finished it. No distortion of lower symmetry was looked for, except any that an order of spins or orbitals brings, so the crystal may be unstable against one.", "The values with spin–orbit coupling rest on a further run, with no atom moved. All the others leave it out. In our tests on four compounds of Pb, formation energies lay 0.12 eV per atom below measured enthalpies on average without the coupling, and 0.03 below with it.", "The hull is built from a list of measured and predicted phases of these elements, in the same method. Most of those were relaxed by a learned potential and then loosely by DFT, which in a few left the potential's cell as it was.", "Without spin–orbit coupling, which lowers free atoms of Tl, Pb, Bi and Po, the cohesive energy is too high.", "A label such as Bi1 counts that element's sites, in the structure's order.", "The formation energy is relative to rhombohedral Bi, orthorhombic S₈ and Cl₂ molecules.", "Its two gaps alone don't show whether spin–orbit coupling has inverted the bands.", "Without spin–orbit coupling, the gap in r²SCAN+rVV10 of a compound of Pb, Bi or Po can be far wider than the real one, as it is in PbTe and Bi₂Te₃.", "With spin–orbit coupling a gap in r²SCAN+rVV10 is usually too narrow, unless the bands are inverted, so it needn't be nearer the real one than the gap without."], "values": {"formation_energy_eV_per_atom": -0.584, "energy_above_hull_meV_per_atom": 11, "cohesive_energy_eV_per_atom": 3.24, "band_gap_eV": 0.85, "gap_is_direct": false, "least_direct_gap_eV": 1.05, "density_g_per_cm3": 6.7, "volume_Å3_per_atom": 24.49, "magnetic_order": "none", "formation_energy_with_spin_orbit_eV_per_atom": -0.46, "band_gap_with_spin_orbit_eV": 0.26, "least_direct_gap_with_spin_orbit_eV": 0.46, "dimensions_of_bonding": 3, "is_polar": false, "nearest_neighbours_Å": {"Bi–S": 2.7, "Bi–Cl": 3.19}, "neighbours": {"Bi1": "6 S (2 at 2.78 and 4 at 2.80 Å) [BiS₆ octahedron, angles 82 to 98°]", "Bi2": "6 S at 2.70 to 3.12 Å and 2 Cl at 3.19 Å", "S1": "4 Bi (2 at 2.70, 1 at 2.78 and 1 at 3.02 Å)", "S2": "5 Bi (1 at 2.79, 2 at 2.80 and 2 at 3.12 Å)", "Cl": "4 Bi at 3.19 Å"}, "lowest_mixture_of_other_formulas": [{"formula": "Bi2S3", "space_group": "Pnma", "share_of_atoms": 0.625, "formation_energy_eV_per_atom": -0.454, "structure_is_from": "the Materials Project"}, {"formula": "BiSCl", "space_group": "Pnma", "share_of_atoms": 0.375, "formation_energy_eV_per_atom": -0.831, "structure_is_from": "the Materials Project"}], "energy_above_that_mixture_meV_per_atom": 11}, "structure": {"cell": {"a": 12.793, "b": 4.001, "c": 8.308, "beta": 112.88}, "sites": [["Bi", "2a", 0, 0, 0], ["Bi", "4i", 0.2011, 0, 0.7125], ["S", "4i", 0.1707, 0, 0.3329], ["S", "4i", 0.3634, 0, 0.0536], ["Cl", "2d", 0, 0.5, 0.5]], "relaxed_in": "r²SCAN+rVV10", "before_relaxation": {"source": "a calculated one, made by putting other elements into a structure from the Materials Project or the Crystallography Open Database and relaxing it with the learned potential PET-OMat", "space_group": "C2/m", "cell": {"a": 13.061, "b": 4.03, "c": 8.594, "beta": 114.85}, "sites": [["Bi", "2a", 0, 0, 0], ["Bi", "4i", 0.2025, 0, 0.7185], ["S", "4i", 0.1755, 0, 0.3303], ["S", "4i", 0.3654, 0, 0.0538], ["Cl", "2d", 0, 0.5, 0.5]]}}, "notes_on_the_results": {"notes": ["Through its 6 S, Bi1 shares edges with 8 Bi, and corners with 6 Bi (Bi–S–Bi 140 to 153°). Through its 6 S and 2 Cl, Bi2 shares faces with 2 Bi, edges with 8 Bi, and corners with 5 Bi.", "Another structure of this formula, one from Alexandria in space group Cc, lies 65 meV per atom above the crystal.", "No moments survive from a start with parallel spins.", "The band gap is indirect, from the zone-boundary point k = (1, 0, 0) to the zone-boundary point k = (1, 0, −0.5). The least direct gap lies at the zone-boundary point k = (1, 0, −0.5). Here k is in the reciprocal axes of the conventional cell."], "on_the_method": {"known_error": "On compounds with a large volume per atom in our tests, it missed measured formation enthalpies by 0.06 eV per atom and volumes by 1.7% on average. Its competing phases and elements may have used any of our builds. Put on one zero, their energies agreed within 0.13 meV per atom in nine of ten, but about one magnetic run in fifty ended in another state."}}, "run_times": {"relaxation_and_ground_state": ["r²SCAN+rVV10 single point, 2 runs (8 atoms): 4 s (36 k-points) and 7 s (60 k-points, spin-polarised) on 4 vCPUs (AMD EPYC).", "r²SCAN+rVV10 relaxation, 2 runs (8 atoms): 14 s (225 k-points, 7 steps) and 15 s (60 k-points, 9 steps) on 16 vCPUs (Intel Xeon).", "r²SCAN+rVV10 single point with band energies (8 atoms, 60 k-points, bands at 88 k-points): 8 s on 16 vCPUs (Intel Xeon).", "r²SCAN+rVV10 single point with band energies, 2 runs (8 atoms, 60 k-points): 4 s (bands at 11 k-points) and 10 s (bands at 26 k-points) on 4 vCPUs (AMD EPYC).", "r²SCAN+rVV10+SOC single point with band energies, 2 runs (8 atoms, 36 k-points): 5 s (bands at 11 k-points) and 8 s (with a search for the band edges over many further k-points) on 16 vCPUs (AMD EPYC).", "Together these used 15 vCPU-minutes."]}}